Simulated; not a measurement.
{"formula": "AuGa", "space_group": "Pnma", "property": "plasma frequency and Fermi velocity", "method": {"name": "r²SCAN", "program": "The DFT code and BoltzTraP2 26.3.1", "known_error": "In our tests on 28 metals, its plasma frequencies missed the measured ones by 13% in the median and were mostly too high, most of all in the magnets Fe and FeSn, at 1.7 and 2.6 times the measured."}, "notes": ["BoltzTraP2 interpolated the bands from 630 irreducible k-points. The sums over the Fermi surface are at 300 K, without spin–orbit coupling. The plasma frequency is Drude's, unscreened. All electrons are taken to have one mean free path λ, which isn't calculated. Correlations that make electrons heavier are left out."], "caution": "The crystal's structure or ground state is in some doubt; see the notes after the results.", "values": {"plasma_frequency_eV": 6.32, "rms_fermi_velocity_1e5_m_per_s": 10.6, "resistivity_times_mean_free_path_1e-16_ohm_m2": 13.8, "lowest_plasma_frequency_eV": 5.33, "highest_plasma_frequency_eV": 7.32, "resistivity_times_mean_free_path_along_best_axis_1e-16_ohm_m2": 10.5, "resistivity_times_mean_free_path_along_worst_axis_1e-16_ohm_m2": 19.1}, "structure": {"cell": {"a": 6.101, "b": 3.658, "c": 6.36}, "sites": [["Au", "4c", 0.0043, 0.25, 0.1886], ["Ga", "4c", 0.1793, 0.25, 0.5759]], "relaxed_in": "r²SCAN", "starting_structure": "a measured one from the Crystallography Open Database"}, "ground_state": {"method": "r²SCAN", "program": "dft", "energy_above_hull_meV_per_atom": 0, "magnetic_order": "none"}, "notes_on_the_results": {"notes": ["The plasma frequency is 7.32 eV along a, 6.16 along b and 5.33 along c, with a root mean square of 6.32.", "The resistivity times λ is 10.5 × 10⁻¹⁶ Ω m² along a, 14.3 along b and 19.1 along c, with a harmonic mean of 13.8.", "The remaining notes are on the crystal's structure and ground state.", "Its cell's b ends 7% longer than in the measured structure from which it began, which is beyond the usual error."]}, "run_times": {"this_property": ["r²SCAN single point with band energies (8 atoms, 320 k-points, bands at 105 k-points): 13 s on 4 vCPUs (AMD EPYC).", "r²SCAN single point with band energies, 4 runs (8 atoms, 320 k-points): from 7 s (bands at 250 k-points) to 14 s (bands at 320 k-points) on 16 vCPUs, summing to 43 s.", "BoltzTraP2, band interpolation and Boltzmann transport, 3 runs (8 atoms): from 10 s (4 bands, 105 irreducible k-points) to 13 s (6 bands, 630 irreducible k-points) on 4 vCPUs (AMD EPYC), summing to 33 s.", "Together these used 15 vCPU-minutes."]}}